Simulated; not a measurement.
{"formula": "KI", "space_group": "Fm-3m", "property": "relaxed structure and ground state", "method": {"name": "r²SCAN0", "program": "dft", "in_general": "The crystal is relaxed with density functional theory in a plane-wave PAW code, using r²SCAN0, a hybrid of r²SCAN with a quarter of exact exchange, with spin. DFT starts from a learned potential's guess (PET-MAD or PET-OMat) where that lies near the starting structure, and from the starting structure too where the guess goes far. A few collinear magnetic orders are tried wherever a moment survives, and the relaxation keeps the starting symmetry unless such an order lowers it. All this is at 0 K, for perfectly ordered crystals, without zero-point energy, spin–orbit coupling, a Hubbard U or long-range dispersion forces. Here r²SCAN relaxes each crystal first and searches its magnetic orders. r²SCAN0 then relaxes it again on a coarser k-mesh, and its energy is corrected to the usual mesh by the change that r²SCAN shows between the two. In HSE06, where we tested it, that leaves an error of about 2 meV per atom in an insulator, and up to 20 in a metal. Where both functionals give a crystal no moments and a gap of over 0.15 eV, and r²SCAN shows that the coarser mesh displaces its structure, that is corrected in the same way.", "caveats": ["Spin–orbit coupling, which is left out, may narrow this gap. In our tests on 207 iodides, pooled over methods from PBE and r²SCAN to hybrids and G₀W₀, it took 0.2 eV off the gap in the median, and up to 0.5."]}, "structure": {"cell": {"a": 7.09}, "sites": [["K", "4a", 0, 0, 0], ["I", "4b", 0.5, 0.5, 0.5]], "relaxed_in": "r²SCAN0", "starting_structure": "a measured one from the Crystallography Open Database", "before_relaxation": {"space_group": "Fm-3m", "cell": {"a": 7.049}, "sites": [["K", "4a", 0, 0, 0], ["I", "4b", 0.5, 0.5, 0.5]]}}, "values": {"volume_Å3_per_atom": 44.55, "density_g_per_cm3": 3.09, "formation_energy_eV_per_atom": -1.774, "band_gap_eV": 5.96, "least_direct_gap_eV": 5.96, "magnetic_order": "none"}, "measured": ["Measured at an unlisted temperature: a = 7.066 Å (Wyckoff, Crystal Structures, volume 1, 1963; COD 9008654). The relaxed volume is 1.0% larger.", "The calculation began from the structure of COD 9009735 (the Crystallography Open Database).", "That cell is probably in kX units, and so 0.2% too short, which makes its volume 0.6% too small."], "notes_on_the_results": {"notes": ["Relaxed KI: space group Fm-3m, 2 atoms in the primitive cell, 44.55 Å³ per atom, 3.09 g/cm³", "Neighbours: K has 6 I at 3.55 Å [KI₆ octahedron]. I has 6 K at 3.55 Å.", "Formation energy: −1.774 eV per atom, from bcc K (space group Im-3m) and solid I₂ (space group Cmce).", "Magnetism: no moments.", "r²SCAN had relaxed the crystal to 44.60 Å³ per atom.", "Band gap (r²SCAN0): 5.96 eV, direct, at Γ. Spin–orbit coupling, which is left out, may narrow this gap. In our tests on 207 iodides, pooled over methods from PBE and r²SCAN to hybrids and G₀W₀, it took 0.2 eV off the gap in the median, and up to 0.5. On this structure r²SCAN's gap is 4.58 eV, and direct."]}, "run_times": {"this_calculation": ["r²SCAN single point, 3 runs (2 atoms): from 1 s (432 k-points) to 5 s (5×5×5 k-mesh, spin-polarised) on 4 vCPUs (Intel Xeon), summing to 7 s.", "r²SCAN relaxation, 2 runs (2 atoms): 2 s (5×5×5 k-mesh, 4 steps) and 2 s (432 k-points, 2 steps) on 4 vCPUs (Intel Xeon).", "r²SCAN0 relaxation (2 atoms, 3×3×3 k-mesh, 3 steps): 5 s on 16 vCPUs (Intel Xeon).", "r²SCAN single point with band energies, 2 runs (2 atoms, 5×5×5 k-mesh): 1 s (bands at 2 k-points) and 2 s (bands at 29 k-points) on 4 vCPUs (Intel Xeon).", "r²SCAN0 single point (2 atoms, 4×4×4 k-mesh): 3 s on 16 vCPUs (Intel Xeon).", "Together these used 3.1 vCPU-minutes."]}}